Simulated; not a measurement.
{"formula": "MnC6H2O4N2·2H2O", "space_group": "P-1", "property": "magnetic ground state among collinear orders", "method": {"name": "r²SCAN+rVV10", "program": "dft", "known_error": "On insulators without a U in our tests, it told rightly whether a magnet has a net moment or is an antiferromagnet in 124 of 135, missed measured ordered moments by 0.4 μB on average, and gave an order to 9 of 22 that really have none. Its competing phases and elements may have used one too. Put on one zero, their energies agreed within 0.13 meV per atom in nine of ten, but about one magnetic run in fifty ended in another state."}, "notes": ["The moments are spins alone, and a site's is that within a sphere whose radius is about 0.4 of its atom's shortest bond.", "Without a U, the gap in r²SCAN+rVV10 of a compound with moments on an open d shell can be several times too narrow."], "caution": "Some of these results are doubtful; see the notes after them.", "values": {"magnetic_order": "antiferromagnetic", "kind_of_order_is_decided_in_this_method": true, "net_moment_μB_per_formula_unit": 0.0, "site_moments_μB": {"Mn": [4.2, -4.2]}, "list_of_orders": [{"order": "the ground state's order (spins opposed in all of the Mn–Mn pairs at 4.89 Å, none at 6.43 Å, all at 6.47 Å and all at 7.27 Å)", "energy_meV_per_magnetic_atom": -1.1}, {"order": "spins opposed in all of the Mn–Mn pairs at 4.89 Å, all at 6.43 Å, none at 6.47 Å and all at 7.27 Å", "energy_meV_per_magnetic_atom": -1.1}, {"order": "spins opposed in none of the Mn–Mn pairs at 4.89 Å, all at 6.43 Å, all at 6.47 Å and all at 7.27 Å", "energy_meV_per_magnetic_atom": -0.9}, {"order": "spins opposed in none of the Mn–Mn pairs at 4.89 Å, none at 6.43 Å, none at 6.47 Å and all at 7.27 Å", "energy_meV_per_magnetic_atom": -0.8}, {"order": "parallel spins", "energy_meV_per_magnetic_atom": 0}]}, "structure": {"cell": {"a": 4.892, "b": 6.432, "c": 7.274, "alpha": 101.4, "beta": 102.89, "gamma": 111.92}, "sites": [["Mn", "1a", 0, 0, 0], ["C", "2i", 0.0946, 0.8747, 0.3823], ["C", "2i", 0.1034, 0.8559, 0.5707], ["C", "2i", 0.216, 0.7414, 0.2531], ["O", "2i", 0.194, 0.7683, 0.0827], ["O", "2i", 0.3339, 0.6225, 0.3245], ["O", "2i", 0.455, 0.2949, 0.1326], ["N", "2i", 0.01, 0.9823, 0.6878], ["H", "2i", 0.193, 0.7423, 0.6275], ["H", "2i", 0.4025, 0.6819, 0.9457], ["H", "2i", 0.4419, 0.4411, 0.1945]], "relaxed_in": "r²SCAN+rVV10", "starting_structure": "a measured one from the Crystallography Open Database"}, "ground_state": {"method": "r²SCAN+rVV10", "program": "dft", "energy_above_hull_meV_per_atom": 161}, "notes_on_the_results": {"notes": ["By their coarse meshes of k-points, the list's energies can be several meV off.", "Its volume ends 7% smaller than in the measured structure from which it began. The calculation leaves out thermal and zero-point expansion.", "Spins are opposed in all of the Mn–Mn pairs at 4.89 Å and in none at 6.43 Å. The spins form alternating (1 0 −1) layers, 4.3 Å apart.", "This is the lowest state found from eight collinear starts. The list's distances and energies, per Mn, are from rougher runs with fewer k-points, on the structure relaxed from parallel spins. With the full k-points, and relaxed only where that promised a gain, this state lies 1.1 meV per Mn below parallel spins. Relaxing this order promised next to no gain, so its structure is the one to which the parallel start relaxed. The list leaves out further states, from −0.4 up."]}}